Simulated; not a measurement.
{"formula": "Ti4O3N", "space_group": "Pm-3m", "property": "lattice thermal conductivity", "of": {"temperature_K": 300}, "method": {"name": "harmonic phonons by finite displacements in r²SCAN", "program": "Our DFT code for the forces and phonopy 4.13 for the interpolation, with our own scripts for the force constants and sums", "known_error": "In our tests of r²SCAN, 11 of 136 crystals with a measured structure had an imaginary mode, and in 7 crystals whose lowest mode was at 20i to 73i cm⁻¹, VASP's lay within 9 cm⁻¹ of it."}, "notes": ["The electrons are smeared by 0.15 eV, which weakens any anomaly that comes from the Fermi surface.", "The k-points can move a metal's low modes far: in our tests a denser mesh raised one by half in one metal, and made a large imaginary one real in another.", "The spectrum is that of this magnetic state, and weak moments that the real metal lacks could hide an instability.", "The remaining notes are on the crystal's structure and ground state.", "Without a U, r²SCAN can turn an insulating oxide or halide with moments into a metal.", "r²SCAN can give a metal moments that are too large, or that the real one lacks, and can choose the wrong order."], "caution": "Some of these results are doubtful; see the notes after them.", "values": {"conductivity_W_per_m_K": null}, "structure": {"cell": {"a": 4.262}, "sites": [["Ti", "1a", 0, 0, 0], ["Ti", "3c", 0, 0.5, 0.5], ["O", "3d", 0.5, 0, 0], ["N", "1b", 0.5, 0.5, 0.5]], "relaxed_in": "r²SCAN", "starting_structure": "an ordered model of a disordered alloy, made by putting other elements into a structure from the Materials Project or the Crystallography Open Database and relaxing it with the learned potential PET-OMat"}, "ground_state": {"method": "r²SCAN", "program": "our DFT code", "energy_above_hull_meV_per_atom": 207, "magnetic_order": "ferrimagnetic"}, "notes_on_the_results": {"notes": ["No conductivity was calculated, since the Boltzmann equation needs every phonon to be real.", "The imaginary modes weren't calculated again with more k-points, although too few can make one where the bands are steep.", "There are imaginary modes at 5 of the 6 wavevectors that were calculated. The lowest calculated mode is 248i cm⁻¹ at Γ. It has 72% of its kinetic energy on Ti and 27% on O. Ti moves furthest. So in r²SCAN the crystal would distort at 0 K, but that functional can invent such a mode in a magnetic metal. In our test it gave a stable ferromagnet (hcp Co) a mode of about 250i cm⁻¹ in two codes, where PBEsol has a real one at 266 cm⁻¹."]}, "run_times": {"this_property": ["Our DFT code, r²SCAN single point (8 atoms, 1,024 k-points, spin-polarised): 17 s on 4 vCPUs (AMD EPYC).", "Our DFT code, r²SCAN single point, 18 runs (spin-polarised): from 23 s (8 atoms, 1,024 k-points) to 3.2 min (32 atoms, 256 k-points) on 16 vCPUs (AMD EPYC), summing to 31 min.", "phonopy, phonon spectrum and thermal properties from given force constants (8 atoms): 2 s on 4 vCPUs (AMD EPYC).", "phonopy, phonon density of states from given force constants (8 atoms): 2 s on 4 vCPUs (AMD EPYC).", "Together these used 8.3 vCPU-hours."]}}